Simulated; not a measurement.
{"formula": "BaMo4O8(PO4)2", "space_group": "I-42m", "property": "point defect", "of": {"defect": "interstitial Mo"}, "method": {"name": "HSE06 supercell at one k-point, with the atoms held where r²SCAN left them after a search in PBEsol, and corrected for its size", "program": "VASP 6.6.1, with our DFT code for the band gap and the permittivities, and pydefect 0.10.1 for the correction"}, "notes": ["Charges from +4 to −4 were calculated, in a supercell of 92 atoms whose images lie 10.6 Å apart. There, at one mean-value k-point, away from Γ, VASP relaxed 32 defect structures with PBEsol, and then, with r²SCAN, the best at each charge that the defect held. A relaxation stops, often at its first step in the second functional, once it is predicted to gain under 4 meV more in the first or 8 meV in the second, and that gain is counted. One that runs out of steps may have up to 50 meV left. The size correction (after Kumagai and Oba) uses a static permittivity of 7.6 to 9.0 by axis.", "Each charge's spin was chosen at a k-point that splits degenerate levels, and in PBEsol unless another came close there, so a higher one may be the true one. Only its likeliest places were calculated, so a lower one may have been missed. Only the nearest neighbours are listed, so longer bonds may be left out.", "The remaining notes are on the crystal's structure and ground state.", "The gap in r²SCAN is typically 20 to 30% too narrow, by our tests."], "caution": "Some of these results are doubtful; see the notes after them.", "structure": {"cell": {"a": 7.475, "c": 11.254}, "sites": [["Ba", "2a", 0, 0, 0], ["Mo", "8i", 0.1219, 0.1219, 0.3697], ["P", "4c", 0, 0.5, 0], ["O", "8i", 0.1291, 0.1291, 0.5865], ["O", "8i", 0.1411, 0.1411, 0.2211], ["O", "16j", 0.1144, 0.3744, 0.9222]], "relaxed_in": "r²SCAN", "starting_structure": "a measured one from the Crystallography Open Database"}, "values": {"host_band_gap_eV": 3.21, "stable_charges": null, "transition_levels": [{"charges": "+3/+1", "above_valence_band_eV": null, "below_conduction_band_eV": null}, {"charges": "+1/-1", "above_valence_band_eV": 1.67, "below_conduction_band_eV": 1.55}, {"charges": "-1/-2", "above_valence_band_eV": 2.92, "below_conduction_band_eV": 0.3}, {"charges": "-2/-3", "above_valence_band_eV": null, "below_conduction_band_eV": null}]}, "ground_state": {"method": "r²SCAN", "program": "our DFT code", "energy_above_hull_meV_per_atom": 0, "magnetic_order": "none"}, "notes_on_the_results": {"notes": ["VASP then ran HSE06 on eight of the defect's structures and on the perfect cell, with the atoms held. Those are the states that were stable in r²SCAN or might become so, with any other spin that lay lowest in PBEsol but that neither of the two could hold, and the hybrid hasn't tested any other charge. The valence-band top is the perfect cell's highest level, moved by r²SCAN's step from its k-point to the true top, and the gap of 3.2 eV is HSE06's by our DFT code.", "The study in r²SCAN has these doubts. At a charge of +3, but for the move of the valence-band top to HSE06's, holes are bound hardly more deeply than in the perfect crystal, if at all, and may lie on the host. So that charge isn't counted. At a charge of −3, but for the move of the conduction-band bottom to HSE06's, electrons are bound hardly more deeply than in the perfect crystal, if at all, and may lie on the host. So that charge isn't counted. Whether a charge more positive than +1 is stable isn't known, since that turns on an energy that this method can't give. Whether a charge more negative than −2 is stable isn't known, since that turns on an energy that this method can't give. The hybrid ran only on its structures, so a level beside a charge of +3 and −3 isn't settled here either.", "As the Fermi level rises through the gap, the defect's charge seems to go from +3 to +1, then −1, then −2, then −3. (+3/+1) isn't settled, and came out 1.29 eV above the valence-band top and 1.92 eV below the conduction-band bottom. It takes more than one electron at once (negative U), and there the charge +2 lies 0.78 eV higher. (+1/−1) lies 1.67 eV above the valence-band top and 1.55 eV below the conduction-band bottom. It takes more than one electron at once (negative U), and there the charge 0 lies 1.03 eV higher. (−1/−2) lies 2.92 eV above the valence-band top and 0.30 eV below the conduction-band bottom. (−2/−3) isn't settled, and came out 3.02 eV above the valence-band top and 0.19 eV below the conduction-band bottom.", "Counting from the valence-band top, the study from r²SCAN's energies, in the same gap, has (+3/+1) at 1.37 eV; (+1/−1) at 1.67 eV; (−1/−2) at 2.68 eV; (−2/−3) at 2.99 eV. Not all of that study's levels are settled.", "At a charge of +3, with three unpaired electrons and 86% of the atoms' spin on one Mo, it has 6 O at 2.11 to 2.21 Å, and 3 O atoms have moved 0.8 to 0.9 Å towards it. At a charge of +1, with five unpaired electrons and 66% of the atoms' spin on two Mo, it has 6 O at 2.01 to 2.39 Å, and 4 O atoms have moved 0.7 to 0.8 Å towards it. At a charge of −1, with three unpaired electrons and 74% of the atoms' spin on two Mo, it has 4 O at 1.91 to 2.00 Å. At a charge of −2, with two unpaired electrons and 67% of the atoms' spin on two Mo, it has 4 O at 1.87 to 2.02 Å. At a charge of −3, with one unpaired electron and 74% of the atoms' spin on one Mo, it has 4 O at 1.85 to 2.02 Å.", "At a charge of −1, HSE06 leaves a force of 1.3 eV/Å, net of any in the perfect cell, on an atom, so that state might gain up to some tenths of an eV by relaxing.", "Where Mo has a partly filled d or f shell, its levels are less sure, since its structures and spins come from semilocal functionals, and a hybrid too can misplace such a shell. That near the conduction-band bottom, and at so high a charge, (−1/−2) and (−2/−3) may not lie in the gap at all, given the error of the correction for the cell's size.", "In r²SCAN another spin lay about as low at a charge of +1 and −1. The hybrid may not have been run with that spin, so such a charge may be more stable than it seems here.", "In the study in r²SCAN, the last electron at a charge of −2 is bound hardly more deeply, if at all, than one that traps itself in the perfect crystal, which gains 0.57 eV with its self-interaction avoided. So it may belong or pass to the host, and that charge may not be stable. In such a compound of Mo, HSE06's gap may be too wide as well as too narrow, and the levels' depths err with it."], "on_the_method": {"known_error": "This sort of defect wasn't checked systematically, but donors' levels deeper than 0.1 eV were 0.3 eV from measured ones on average, and anion vacancies' 0.5 eV."}}, "run_times": {"this_property": ["Our DFT code, r²SCAN single point (23 atoms, 3×3×3 k-mesh): 10 s on 4 vCPUs (AMD EPYC).", "Our DFT code, HSE06 single point with band energies (23 atoms, 3×3×3 k-mesh, bands at 5 k-points): 2.1 min on 16 vCPUs (AMD EPYC).", "Our DFT code, r²SCAN single point with band energies (23 atoms, 75 k-points, bands at 4 k-points): 17 s on 4 vCPUs (AMD EPYC).", "Our DFT code, r²SCAN DFPT Γ-point phonons, permittivity and Born charges with their ground state (23 atoms, 75 k-points, further k-points of its own for the field's response): 71 s on 16 vCPUs (AMD EPYC).", "pydefect, finite-size charge corrections, 47 runs: 1 to 3 s each on 4 vCPUs, summing to 2.1 min.", "Its runs, timed or not, include those on the perfect crystal, and the semilocal search for the defect's structures."]}}